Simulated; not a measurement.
{"formula": "KLiUSe3", "space_group": "Cmcm", "property": "electric field gradients and quadrupole couplings", "method": {"name": "r²SCAN+rVV10", "program": "dft", "known_error": "In our tests on 74 crystals, none a known magnet or with a U, 83 quadrupole couplings lay typically 10% from the measured ones, but small ones can be far off, and in four salts with nearly degenerate d orbitals Fe's Mössbauer splittings were mostly 1.6 to 3 times too large."}, "notes": ["The gradients are for atoms at rest. Vzz is the tensor's principal value of largest size. A coupling is the size of eQVzz/h, for the isotope's tabulated quadrupole moment Q (Stone, IAEA, INDC(NDS)-0833, 2021). A site's number counts its element's sites in the structure's order.", "Spin–orbit coupling is left out, which can move the gradients at and beside U. In our tests it moved some heavy elements' by next to nothing, and Bi's in Bi₂Se₃ by over half.", "The gradients are those of the magnetic state, whose order, uneven filling of the orbitals or slight distortion can give a site a gradient or an asymmetry that the structure's symmetry forbids. Where it makes a site's atoms differ, the largest is given. An NQR line leaves out the hyperfine field of that order, which would split it.", "The remaining notes are on the crystal's structure and ground state.", "A partly filled 5f shell has several states in r²SCAN, and a calculation can end in one that is up to 0.1 eV per atom above the lowest, with another gap and another ranking of the magnetic orders.", "The ground state's moments on uranium are the spins alone, without the orbital moments that spin–orbit coupling brings. The real moments on uranium, and their order, may be quite different, or they may vanish.", "r²SCAN puts the filled 5f levels of uranium too high and the empty ones too low, which can close a gap, and then makes its magnetic order unreliable.", "r²SCAN+rVV10 can give a metal moments that are too large, or that the real one lacks, and can choose the wrong order."], "caution": "Some of these results are doubtful; see the notes after them.", "structure": {"cell": {"a": 4.215, "b": 14.006, "c": 10.898}, "sites": [["K", "4c", 0, 0.2574, 0.25], ["Li", "4c", 0, 0.537, 0.25], ["U", "4a", 0, 0, 0], ["Se", "4c", 0, 0.9391, 0.25], ["Se", "8f", 0, 0.3707, 0.5543]], "relaxed_in": "r²SCAN+rVV10", "starting_structure": "a calculated one from the Open Quantum Materials Database"}, "values": {"sites": {"K": {"Vzz_1e21_V_per_m2": -0.17, "asymmetry": 0.7, "isotope": "39K", "quadrupole_coupling_size_MHz": 0.25, "highest_NQR_line_MHz": 0.135}, "Li": {"Vzz_1e21_V_per_m2": -0.04, "asymmetry": 0.72, "Vzz_axis": "along c", "isotope": "7Li", "quadrupole_coupling_size_MHz": 0.042, "highest_NQR_line_MHz": 0.023}, "U": {"Vzz_1e21_V_per_m2": null}, "Se1": {"Vzz_1e21_V_per_m2": 1.51, "asymmetry": 0.84}, "Se2": {"Vzz_1e21_V_per_m2": 2.26, "asymmetry": 0.99}}}, "ground_state": {"method": "r²SCAN+rVV10", "program": "dft", "energy_above_hull_meV_per_atom": 0, "magnetic_order": "ferromagnetic", "kind_of_order_is_decided_in_this_method": false}, "notes_on_the_results": {"notes": ["In 10²¹ V/m², Vzz comes out as +16.6 (asymmetry 0.64) at U. That isn't given as a value, since the f shell may be partly filled, and this calculation can't be relied on for which of its orbitals are filled.", "At K, Se1 and Se2, a coarser mesh of k-points may change the gradient by up to a quarter, or by 0.04 × 10²¹ V/m² where it is small.", "Where the asymmetry is near 1, Vzz's sign and axis say little.", "The remaining notes are on the crystal's structure and ground state.", "The magnetic order is undecided, since the lowest states are too close to rank with confidence.", "The gap depends on the order: in r²SCAN+rVV10 and on the same k-points, another state, with opposed spins and no net moment, has a gap of 0.77 eV."]}, "run_times": {"this_property": ["r²SCAN+rVV10 single point with electric field gradients, 2 runs (12 atoms, spin-polarised): 2.1 min (288 k-points) and 2.4 min (600 k-points) on 16 vCPUs (Intel Xeon)."]}}